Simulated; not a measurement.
{"subject": "A step of wet etching: the Si–Si bond of Si(SiH₃)(NH₂)(OH)–SiH₃, attacked in water by H₂O₂, as an oxidant, with 3 further water molecules", "context": "The cluster is a free molecule that stands for one site of silicon with nitrogen, with no lattice to hold it. The etchant is met in peroxide baths. Clusters and etchants are crossed systematically, so this needn't be a workable etch, and one step's rate isn't a film's etch rate.", "cluster_smiles": "N[Si:1](O)([SiH3])[SiH3:2]", "etchant_smiles": "[OH:3][OH:4]", "numbered_atoms": "1 is the centre, 2 leaves it, and 3 or an atom like it attacks, and parts from 4. Protons on N, O, S and halogens are free to move, so the names are of the starting forms.", "total_charge": 0, "method": {"search": "A learned potential (OrbMol-v2), with a correction for the solvent that we fitted to DFT, searched at random for the complexes, intermediates and saddles, with protons passing directly or by way of the other molecules. It kept only paths on which the named etchant breaks the named bond, though a water may bind the centre too, and which leave the cluster's other bonds whole. So an attack by another of the molecules, on another bond or on a capping group may be faster. Most of that search ran on a quicker network that we taught to copy the potential, which then refined the lowest. All structures are closed shells, so no path by way of radicals, or of the solid's own electrons and holes, was searched.", "structures_and_vibrations": "B3LYP-D4 in PySCF, in a C-PCM continuum of water with SMD's radii (but at least 2 Å for metals), then converged the lowest candidates, followed each saddle downhill to both its ends by relaxations in short steps, and gave the vibrations, by differences of its forces. Its basis is def2-SVP on H to F, and def2-TZVP on heavier atoms without the main groups' f functions, with diffuse functions on N, chalcogens and halogens. Every structure, vibration and energy here is from DFT or beyond. ", "energies": "Final energies are single points by PySCF, in the def2-TZVPD basis with density fitting, in SMD's continuum of water at 25 °C, with SMD18's radii for Br and I and at least 2 Å for each metal. Elements past Kr have def2's scalar-relativistic core potentials, and there is no other relativity, no spin–orbit coupling and no counterpoise correction. The second continuum is C-PCM, with 1.2 times the van der Waals radii (1.32 Å for H, and at least 2.4 Å for metals) and no surface tensions. The values in a vacuum are on the same structures. There most ions with two or more negative charges don't bind their last electrons, which only the basis holds in. CCSD(T) is a composite estimate of its basis limit in a vacuum, with ωB97M-V's solvation energy added: Hartree–Fock in quadruple zeta, MP2's correlation extrapolated from triple and quadruple zeta (both by PySCF), and Psi4's DLPNO-CCSD(T) less its local MP2 in triple zeta, with its normal cut-offs, but for a tight one on pairs and looser ones on triples. The bases are jun-cc-pV(n+d)Z for H, B to F and Al to Cl, cc-pwCVnZ for the d block, and aug-cc-pwCVnZ less its highest diffuse shell for the heavier p block, with core potentials from Cu on. The d block's outer cores and the heavier p block's d shells are correlated, and other cores are frozen. On 14 small reactions of ours, the local approximation was 0.014 eV (0.6% of their mean size) from canonical CCSD(T) on average, and at most 0.04 eV (3%), and bound every complex a little too weakly.", "charges_and_bond_orders": "Charges, Wiberg's bond orders (both in intrinsic atomic orbitals) and frontier levels are ωB97M-V's in SMD. Atoms are numbered by their lines in that point's own structure, and angles are in degrees.", "free_energies": "A free energy adds to each method's energy the zero-point and thermal terms of a rigid rotor and harmonic oscillator, with Grimme's free-rotor entropy for soft modes, at 1 mol/L. Each state is the lowest arrangement that was found for it, with no symmetry number or entropy of conformers, so values are for one bond. Changes of conformer and of hydrogen bonds, the moves of protons away from an intermediate's centre or within the reactants' and products' complexes, and a metal's uptake of water are all taken to be fast.", "barriers_and_rates": "The barrier is the largest rise in free energy along the path, from the separate reactants, their complex, or any intermediate that is reached before that rise's top. B3LYP-D4, with estimated thermal terms, judges which minima off the path are so reached. But where such a minimum seemed deep enough to raise the barrier, and its way in lay within about 30 kJ/mol of that top, ωB97M-V at 25 °C settles it for all methods. Every method's barrier is along the path that is lowest by ωB97M-V, which needn't be its own lowest. Rates are Eyring's, with no tunnelling or recrossing. The continuum is that of pure water at 25 °C at every temperature, which is a rough stand-in for a hot or concentrated bath, and its own entropy is counted in the energy. Bringing molecules together costs a gas's entropy here, so a barrier from the separate reactants probably grows too fast with temperature, by roughly 15 kJ/mol in 100 K, and these rates give no reliable activation energy."}, "known_errors": "These calculations missed their check against measurements, in every method. On 31 measured rates of molecules in water, ωB97M-V's barriers are 13 kJ/mol (17%) off on average, which is over a hundredfold in rate. It orders 49 of 53 clearly different pairs of molecules' rates rightly, but its differences are about as far off as the measured ones are large. Against 19 etch rates of Si, Ge and their compounds, each taken as one site's barrier, it's 27 kJ/mol (30%) off, and orders only 16 of 21 clear pairs rightly, so it doesn't predict selectivities. Its 22 activation energies are 30 kJ/mol (51%) too low on average. No molecule tested an oxidation, fluoride's attack on Si, or any bond of Si or Ge but Si–O, and nothing tested HfO₂, ZrO₂, a low-k film or any III–V compound but AlN. For Si–Si and Si–H bonds, ωB97M-V's barriers are 4 kJ/mol (5%) off on average against five etch rates of silicon, in baths with no oxidant. In our oxidations by peroxides, ωB97M-V is on average 14 kJ/mol (about 12% of the barrier) above CCSD(T) at 100 highest saddles whose O–O is over 1.7 Å, by up to 49, but on average level with it at 292 shorter ones. So a barrier with a long O–O is probably too high, and its choice between two mechanisms with unlike O–O lengths is unreliable. The products' complex is the lowest oxidised form that was found, which may lie further steps beyond the last saddle. In our own tests, three new searches in place of the one, with an earlier and less thorough way of following them up, moved 102 barriers by 4 kJ/mol (6%) on average, 13 of them by over 10, and by at most 26. Converging and vibrating the structures again in a triple-zeta basis on every atom moved 21 smaller cases' barriers by 1.2 kJ/mol (1.4%) on average, and by at most 4. The forces leave out the grid's response. Adding it, on a finer grid, moved 34 structures' free energies by 0.3 kJ/mol on average (0.4% of a typical barrier), and by at most 3.", "separate_reactants": {"about": "The zero of every level is the cluster alone at 1 mol/L, and the etchant together with its waters at 1 mol/L, each in the continuum.", "cluster": {"centre": "Si2", "centre's_charge": 0.99, "centre's_neighbours": [{"atoms": "Si2–Si5", "group": "SiH₃, which leaves", "length_ang": 2.347, "bond_order": 0.95, "charge": 0.35}, {"atoms": "Si2–N1", "group": "NH₂", "length_ang": 1.716, "bond_order": 0.89, "charge": -1.03, "hydrogen_bonds_accepted": 0, "angle_from_the_leaving_atom": 108}, {"atoms": "Si2–O3", "group": "OH", "length_ang": 1.679, "bond_order": 0.71, "charge": -0.92, "hydrogen_bonds_accepted": 0, "angle_from_the_leaving_atom": 103}, {"atoms": "Si2–Si4", "group": "SiH₃", "length_ang": 2.353, "bond_order": 0.94, "charge": 0.33, "angle_from_the_leaving_atom": 114}], "highest_filled_eV": -9.282, "lowest_empty_eV": 0.883}, "etchant_with_its_waters": {"molecules": "H₂O₂ + 3 H₂O", "highest_filled_eV": -10.452}}, "mechanism": "oxidation in several steps", "lowest_path_found": [{"point": "the reactants' complex", "molecules": "Si₃H₉NO + H₂O₂ + 3 H₂O", "free_energy_at_25_C_kJ_per_mol": {"ωB97M-V": 35.0, "PBE0-D3(BJ)": 23.3, "r²SCAN-D4": 19.1, "LC-ωPBE-D3(BJ)": 33.0, "CCSD(T)": 37.3, "ωB97M-V in C-PCM": 35.8}, "energy_without_thermal_terms_by_ωB97M-V_kJ_per_mol": -31.7, "centre": "Si2", "centre's_charge": 0.98, "centre's_neighbours": [{"atoms": "Si2–Si5", "group": "SiH₃, which leaves", "length_ang": 2.36, "bond_order": 0.93, "charge": 0.34}, {"atoms": "Si2–N1", "group": "NH₃", "length_ang": 1.879, "bond_order": 0.56, "charge": -0.78, "hydrogen_bonds_accepted": 0, "angle_from_the_leaving_atom": 104}, {"atoms": "Si2–O3", "group": "O", "length_ang": 1.594, "bond_order": 1.0, "charge": -1.04, "hydrogen_bonds_accepted": 2, "angle_from_the_leaving_atom": 115}, {"atoms": "Si2–Si4", "group": "SiH₃", "length_ang": 2.36, "bond_order": 0.93, "charge": 0.33, "angle_from_the_leaving_atom": 113}]}, {"point": "saddle 1", "what": "Between the two ends of its descents, Si2–O6 forms, H13 moves from O8 to O3, H22 moves from O10 to O9, H23 moves from O9 to O8 and H26 moves from O6 to O10.", "unstable_mode_per_cm": "512i", "that_mode_mostly_changes": ["O6–H26", "O10–H26"], "free_energy_at_25_C_kJ_per_mol": {"ωB97M-V": 68.9, "PBE0-D3(BJ)": 55.6, "r²SCAN-D4": 38.6, "LC-ωPBE-D3(BJ)": 63.7, "CCSD(T)": 83.4, "ωB97M-V in C-PCM": 68.6}, "energy_without_thermal_terms_by_ωB97M-V_kJ_per_mol": 10.2, "centre": "Si2", "centre's_charge": 1.01, "centre's_neighbours": [{"atoms": "Si2–Si5", "group": "SiH₃, which leaves", "length_ang": 2.371, "bond_order": 0.9, "charge": 0.32}, {"atoms": "Si2–N1", "group": "NH₃", "length_ang": 2.057, "bond_order": 0.4, "charge": -0.77, "hydrogen_bonds_accepted": 0, "angle_from_the_leaving_atom": 89}, {"atoms": "Si2–O3", "group": "OH", "length_ang": 1.658, "bond_order": 0.77, "charge": -0.95, "hydrogen_bonds_accepted": 0, "angle_from_the_leaving_atom": 121}, {"atoms": "Si2–Si4", "group": "SiH₃", "length_ang": 2.359, "bond_order": 0.91, "charge": 0.32, "angle_from_the_leaving_atom": 119}, {"atoms": "Si2–O6", "group": "O(O)", "length_ang": 1.892, "bond_order": 0.44, "charge": -0.46, "hydrogen_bonds_accepted": 1, "angle_from_the_leaving_atom": 88}], "other_changing_bonds": [{"atoms": "O6–H26", "length_ang": 1.235, "bond_order": 0.39}, {"atoms": "O8–H23", "length_ang": 1.503, "bond_order": 0.22}, {"atoms": "O9–H22", "length_ang": 1.505, "bond_order": 0.21}, {"atoms": "O9–H23", "length_ang": 1.037, "bond_order": 0.64}, {"atoms": "O10–H22", "length_ang": 1.038, "bond_order": 0.63}, {"atoms": "O10–H26", "length_ang": 1.18, "bond_order": 0.45}]}, {"point": "intermediate 1", "what": "an adduct", "molecules": "Si₃H₁₁NO₃ + 3 H₂O", "free_energy_at_25_C_kJ_per_mol": {"ωB97M-V": -8.0, "PBE0-D3(BJ)": -7.1, "r²SCAN-D4": -17.5, "LC-ωPBE-D3(BJ)": -3.6, "CCSD(T)": -2.4, "ωB97M-V in C-PCM": -10.4}, "energy_without_thermal_terms_by_ωB97M-V_kJ_per_mol": -76.8, "centre": "Si2", "centre's_charge": 1.04, "centre's_neighbours": [{"atoms": "Si2–Si5", "group": "SiH₃, which leaves", "length_ang": 2.362, "bond_order": 0.91, "charge": 0.31}, {"atoms": "Si2–N1", "group": "NH₃", "length_ang": 2.091, "bond_order": 0.37, "charge": -0.77, "hydrogen_bonds_accepted": 0, "angle_from_the_leaving_atom": 90}, {"atoms": "Si2–O3", "group": "OH", "length_ang": 1.677, "bond_order": 0.73, "charge": -0.93, "hydrogen_bonds_accepted": 0, "angle_from_the_leaving_atom": 118}, {"atoms": "Si2–Si4", "group": "SiH₃", "length_ang": 2.372, "bond_order": 0.89, "charge": 0.32, "angle_from_the_leaving_atom": 119}, {"atoms": "Si2–O6", "group": "O(O)", "length_ang": 1.805, "bond_order": 0.53, "charge": -0.54, "hydrogen_bonds_accepted": 1, "angle_from_the_leaving_atom": 94}]}, {"point": "saddle 2", "what": "Between the two ends of its descents, Si5–O6 forms, Si2–Si5 breaks, O6–O7 breaks and H13 moves from O3 to O7.", "unstable_mode_per_cm": "508i", "that_mode_mostly_changes": ["O6–O7", "Si5–O6"], "free_energy_at_25_C_kJ_per_mol": {"ωB97M-V": 52.3, "PBE0-D3(BJ)": 36.3, "r²SCAN-D4": -2.3, "LC-ωPBE-D3(BJ)": 75.3, "CCSD(T)": 38.7, "ωB97M-V in C-PCM": 52.1}, "energy_without_thermal_terms_by_ωB97M-V_kJ_per_mol": -12.8, "centre": "Si2", "centre's_charge": 1.14, "centre's_neighbours": [{"atoms": "Si2–Si5", "group": "SiH₃(O), which leaves", "length_ang": 2.49, "bond_order": 0.63, "charge": 0.37}, {"atoms": "Si2–N1", "group": "NH₃", "length_ang": 1.936, "bond_order": 0.49, "charge": -0.77, "hydrogen_bonds_accepted": 0, "angle_from_the_leaving_atom": 91}, {"atoms": "Si2–O3", "group": "OH", "length_ang": 1.693, "bond_order": 0.68, "charge": -0.89, "hydrogen_bonds_accepted": 1, "angle_from_the_leaving_atom": 143}, {"atoms": "Si2–Si4", "group": "SiH₃", "length_ang": 2.348, "bond_order": 0.92, "charge": 0.32, "angle_from_the_leaving_atom": 106}, {"atoms": "Si2–O6", "group": "O(O)(Si)", "length_ang": 1.715, "bond_order": 0.66, "charge": -0.58, "hydrogen_bonds_accepted": 1, "angle_from_the_leaving_atom": 66}], "other_changing_bonds": [{"atoms": "Si5–O6", "length_ang": 2.379, "bond_order": 0.22}, {"atoms": "O6–O7", "length_ang": 1.699, "bond_order": 0.71}]}, {"point": "the products' complex", "molecules": "Si₃H₁₁NO₃ + 3 H₂O", "free_energy_at_25_C_kJ_per_mol": {"ωB97M-V": -541.1, "PBE0-D3(BJ)": -511.9, "r²SCAN-D4": -535.4, "LC-ωPBE-D3(BJ)": -526.7, "CCSD(T)": -542.8, "ωB97M-V in C-PCM": -544.4}, "energy_without_thermal_terms_by_ωB97M-V_kJ_per_mol": -615.1, "centre": "Si2", "centre's_charge": 1.48, "centre's_neighbours": [{"atoms": "Si2–Si5", "group": "SiH₃(O), which leaves", "length_ang": 3.063, "bond_order": 0, "charge": 1.03}, {"atoms": "Si2–N1", "group": "NH₃", "length_ang": 2.103, "bond_order": 0.35, "charge": -0.77, "hydrogen_bonds_accepted": 0}, {"atoms": "Si2–O3", "group": "OH", "length_ang": 1.671, "bond_order": 0.73, "charge": -0.93, "hydrogen_bonds_accepted": 0}, {"atoms": "Si2–Si4", "group": "SiH₃", "length_ang": 2.356, "bond_order": 0.88, "charge": 0.27}, {"atoms": "Si2–O6", "group": "O(Si)", "length_ang": 1.677, "bond_order": 0.66, "charge": -1.02, "hydrogen_bonds_accepted": 0}, {"atoms": "Si2–O7", "group": "OH", "length_ang": 1.742, "bond_order": 0.61, "charge": -0.9, "hydrogen_bonds_accepted": 1}]}], "barrier": {"at_25_C_kJ_per_mol": {"ωB97M-V": 68.9, "PBE0-D3(BJ)": 55.6, "r²SCAN-D4": 38.6, "LC-ωPBE-D3(BJ)": 78.8, "CCSD(T)": 83.4, "ωB97M-V in C-PCM": 68.6}, "range_over_the_methods_kJ_per_mol": 44.8, "that_range_as_percent_of_ωB97M-V's_barrier": 65, "by_ωB97M-V_it_runs": "from the separate reactants to saddle 1", "its_parts_by_ωB97M-V_kJ_per_mol": {"energy_in_a_vacuum": -24.6, "the_continuum": 34.8, "zero_point_energy": -0.9, "thermal_enthalpy": -7.3, "minus_T_times_entropy": 67.0}, "the_same_rise_by_the_structures'_B3LYP-D4_kJ_per_mol": 60.7}, "rates": [{"celsius": 25, "barrier_by_ωB97M-V_kJ_per_mol": 68.9, "log10_of_the_rate_per_second_with_1_mol_per_L_of_etchant": {"ωB97M-V": 0.7, "PBE0-D3(BJ)": 3.0, "r²SCAN-D4": 6.0, "LC-ωPBE-D3(BJ)": -1.0, "CCSD(T)": -1.8, "ωB97M-V in C-PCM": 0.8}, "log10_of_the_dilute_rate_constant_from_the_separate_reactants_by_ωB97M-V_L_per_mol_s": 0.7}, {"celsius": 80, "barrier_by_ωB97M-V_kJ_per_mol": 81.5, "log10_of_the_rate_per_second_with_1_mol_per_L_of_etchant": {"ωB97M-V": 0.8, "PBE0-D3(BJ)": 2.8, "r²SCAN-D4": 5.3, "LC-ωPBE-D3(BJ)": 0.1, "CCSD(T)": -1.3, "ωB97M-V in C-PCM": 0.9}}], "net_reaction": {"about": "That bond's reaction with the neutral reagent, between separate molecules in the continuum with no explicit water, each at 1 mol/L but for water, which is pure. The path's own products may differ from these, as by taking up water. Against eight measured equilibria, ωB97M-V's net reactions are 28 kJ/mol (109%) too favourable for the four in which HF replaces a borate's OH, and 6 (47%) off on average for the rest.", "smiles": "N[Si](O)([SiH3])[SiH3] + OO >> N[Si](O)([SiH3])O[SiH3] + O", "free_energy_at_25_C_kJ_per_mol": {"ωB97M-V": -539.5, "PBE0-D3(BJ)": -513.1, "r²SCAN-D4": -529.6, "LC-ωPBE-D3(BJ)": -527.5, "CCSD(T)": -549.2, "ωB97M-V in C-PCM": -541.9}, "energy_without_thermal_terms_by_ωB97M-V_kJ_per_mol": -556.1}, "other_saddles_or_held_points": {"about": "These are the structures' own B3LYP-D4 energies, with no thermal terms, above the reactants' complex. None is on the paths above.", "list": [{"between": ["intermediate 1", "an intermediate with the bond whole"], "is_a_saddle": true, "energy_kJ_per_mol": 62.8, "changing_bonds_ang": ["Si–O 2.73", "Si–O 2.14"]}]}, "starts_in_the_search": 8938, "series": ["Si(SiH₃)(OH)R–SiH₃, in which what changes is the group R on the centre", "Si(SiH₃)(NH₂)(OH)–SiH₃ with each etchant"], "structures_ang": {"the separate cluster": ["N -0.130 -1.773 -0.620", "Si -0.408 -0.164 -0.096", "O -2.001 0.362 -0.163", "Si 0.940 1.216 -1.443", "Si 0.108 -0.034 2.190", "H -0.470 -2.575 -0.091", "H -0.030 -2.004 -1.608", "H -2.424 0.416 -1.035", "H 0.688 2.652 -1.148", "H 2.383 0.941 -1.206", "H 0.658 0.987 -2.888", "H 1.565 -0.252 2.401", "H -0.247 1.299 2.747", "H -0.632 -1.072 2.960"], "the reactants' complex": ["N 1.035 0.705 -0.520", "Si -0.613 0.213 -1.277", "O -1.131 -1.008 -0.394", "Si -1.914 2.176 -1.123", "Si -0.065 -0.347 -3.503", "O 0.628 -2.821 0.240", "O 1.865 -2.081 0.133", "O 0.440 1.030 2.271", "O -1.872 -0.346 2.057", "O 2.201 -1.044 2.584", "H 1.547 1.442 -1.020", "H 1.637 -0.136 -0.472", "H 1.889 -1.612 3.305", "H -1.281 3.298 -1.869", "H -2.087 2.588 0.296", "H -3.256 1.922 -1.710", "H 0.561 0.800 -4.215", "H 0.877 -1.499 -3.537", "H -1.305 -0.730 -4.230", "H -0.073 -2.129 -0.015", "H -1.878 -1.144 2.607", "H -0.452 0.591 2.309", "H 0.391 1.808 2.845", "H 0.904 1.012 0.468", "H -1.638 -0.659 1.132", "H 1.581 -0.274 2.572", "H 2.009 -1.758 1.068"], "saddle 1": ["N -2.700 -0.045 -1.363", "Si -0.943 0.390 -0.387", "O -1.020 -1.166 0.181", "Si -1.977 2.119 0.840", "Si 0.046 0.890 -2.483", "O 0.729 0.788 0.406", "O 0.727 0.769 1.858", "O 0.670 -1.735 2.067", "O 2.930 -2.335 1.101", "O 2.822 -0.205 -0.275", "H -3.425 -0.330 -0.696", "H -2.588 -0.838 -2.006", "H -0.376 -1.445 0.913", "H -1.050 3.244 1.129", "H -2.519 1.621 2.135", "H -3.135 2.679 0.084", "H -0.873 1.770 -3.257", "H 1.363 1.570 -2.394", "H 0.225 -0.361 -3.274", "H 0.318 -2.113 2.885", "H -3.089 0.730 -1.910", "H 2.936 -1.089 0.257", "H 2.006 -2.194 1.552", "H 2.843 -3.126 0.549", "H 0.717 -0.261 2.060", "H 1.804 0.290 0.058", "H 3.558 0.381 -0.032"], "intermediate 1": ["N 2.930 -0.935 -0.343", "Si 0.931 -0.641 0.192", "O 0.741 -0.315 -1.442", "Si 1.601 1.032 1.734", "Si 0.799 -2.889 0.904", "O -0.755 -0.241 0.700", "O -1.745 -1.188 0.197", "O -2.889 2.540 -1.526", "O -1.905 0.113 -2.172", "O -2.221 2.021 1.058", "H 3.326 -0.088 -0.764", "H 3.539 -1.189 0.442", "H -0.172 -0.102 -1.737", "H 0.733 2.240 1.685", "H 3.003 1.482 1.502", "H 1.540 0.499 3.125", "H -0.159 -3.077 2.027", "H 2.126 -3.384 1.376", "H 0.386 -3.802 -0.201", "H -2.349 3.269 -1.866", "H 3.029 -1.676 -1.045", "H -2.293 1.019 -2.042", "H -1.646 1.221 0.952", "H -2.295 -0.247 -2.983", "H -1.963 -0.797 -0.689", "H -2.643 2.456 -0.568", "H -1.651 2.679 1.485"], "saddle 2": ["N 1.240 -1.060 1.186", "Si 0.168 0.491 0.744", "O 1.420 0.979 -0.286", "Si 0.239 1.686 2.765", "Si -1.923 -0.857 0.835", "O -1.119 1.136 -0.186", "O -0.793 2.633 -0.919", "O 0.904 -2.881 -0.996", "O -1.331 0.178 -2.862", "O 1.292 -0.711 -2.604", "H 2.230 -0.811 1.302", "H 1.195 -1.788 0.436", "H 1.149 1.784 -0.765", "H 1.599 1.661 3.372", "H -0.142 3.105 2.532", "H -0.712 1.114 3.757", "H -1.587 -2.028 1.706", "H -2.403 -1.416 -0.454", "H -3.042 -0.145 1.502", "H 0.941 -1.517 2.054", "H -1.154 3.203 -0.218", "H 1.605 -3.535 -1.137", "H 1.064 -2.175 -1.674", "H -1.412 0.946 -3.448", "H -1.337 0.553 -1.956", "H 1.534 -0.119 -1.862", "H 0.374 -0.427 -2.823"], "the products' complex": ["N 2.502 1.449 0.410", "Si 0.799 0.225 0.247", "O 0.171 1.573 -0.515", "Si 0.898 0.035 2.594", "Si 1.809 -2.313 -1.137", "O 1.809 -0.733 -0.688", "O -0.608 -0.796 0.143", "O -1.891 -0.777 -2.374", "O -2.838 0.205 1.298", "O -2.598 1.550 -1.067", "H 3.306 0.967 0.821", "H 2.344 2.302 0.953", "H -0.786 1.550 -0.728", "H -0.076 -0.929 3.173", "H 0.647 1.357 3.239", "H 2.258 -0.389 3.040", "H 3.118 -2.592 -1.776", "H 0.730 -2.607 -2.112", "H 1.648 -3.203 0.041", "H -2.220 0.111 -2.111", "H 2.787 1.748 -0.527", "H -2.895 1.170 -0.204", "H -3.510 -0.488 1.385", "H -2.024 -0.257 0.964", "H -1.260 -0.609 -3.090", "H -0.989 -0.895 -0.759", "H -3.129 2.346 -1.219"]}, "run_times": ["search by a learned potential (OrbMol-v2) plus a model of solvation (27 atoms): 652 s on 32 vCPUs (AMD EPYC).", "convergence of saddles, with the descents to their ends, by B3LYP-D4 in C-PCM water, in PySCF, 6 runs (27 atoms): 111 to 1,032 s each on 8 vCPUs (AMD EPYC, Intel Xeon).", "relaxation of the lowest candidates by B3LYP-D4 in C-PCM water, in PySCF, 3 runs (27 atoms): 406 to 450 s each on 8 vCPUs (AMD EPYC).", "vibrations by B3LYP-D4 in C-PCM water, in PySCF, 7 runs (14 to 27 atoms): 128 to 1,190 s each on 16 vCPUs (AMD EPYC, Intel Xeon).", "def2-TZVPD single points in PySCF, in four functionals in SMD water, and in ωB97M-V also in C-PCM and a vacuum, 11 runs (3 to 27 atoms): 18 to 1,262 s each on 4 vCPUs (AMD EPYC, Intel Xeon).", "search by a learned potential (OrbMol-v2) plus a model of solvation, 3 runs (13 to 15 atoms): 108 to 121 s each on 16 vCPUs (AMD EPYC, Intel Xeon).", "relaxation of the lowest candidates by B3LYP-D4 in C-PCM water, in PySCF, 5 runs (3 to 15 atoms): 17 to 194 s each on 4 vCPUs (AMD EPYC).", "vibrations by B3LYP-D4 in C-PCM water, in PySCF, 3 runs (3 to 13 atoms): 7 to 184 s each on 4 vCPUs (AMD EPYC, Intel Xeon).", "search by a learned potential (OrbMol-v2) plus a model of solvation, 2 runs (3 to 4 atoms): 10 to 60 s each on 4 vCPUs (AMD EPYC)."]}